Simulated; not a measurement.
{"formula": "LiInSe2", "space_group": "Pna2_1", "property": "band gap under pressure", "method": {"name": "r²SCAN+rVV10, from cells of slightly less and more volume with the shape and atoms relaxed, at 0 K", "program": "dft", "known_error": "In our tests of r²SCAN on nine mostly stiff crystals without moments, the gap's dE/d ln V was on average 1.0 eV from the measured one and its dE/dP 7 meV per GPa, though a soft crystal's error per GPa can be many times that."}, "notes": ["The remaining notes are on the crystal's structure and ground state.", "The gap in r²SCAN+rVV10 is typically 20 to 30% too narrow, by our tests."], "values": {"gap_slope_with_pressure_meV_per_GPa": 58.2, "gap_slope_with_log_volume_eV": -2.05, "least_direct_gap_slope_with_log_volume_eV": -2.05, "hydrostatic_bulk_modulus_GPa": 35.2}, "structure": {"cell": {"a": 7.22, "b": 8.419, "c": 6.824}, "sites": [["Li", "4a", 0.0872, 0.1233, 0], ["In", "4a", 0.0802, 0.6257, 0.0019], ["Se", "4a", 0.0811, 0.6307, 0.3823], ["Se", "4a", 0.0824, 0.121, 0.3722]], "relaxed_in": "r²SCAN+rVV10", "starting_structure": "a calculated one from the Materials Project"}, "ground_state": {"method": "r²SCAN+rVV10", "program": "dft", "energy_above_hull_meV_per_atom": 0, "band_gap_eV": 2.17, "magnetic_order": "none"}, "notes_on_the_results": {"notes": ["With 2% less and more volume (steps of 0.02 in ln V), and the shape and atoms relaxed, the pressure changes by +0.74 and −0.67 GPa, which is a bulk modulus of 35.2 GPa. Each 1% of volume changes a by 0.29%, b by 0.40% and c by 0.31%.", "The r²SCAN+rVV10 gap changes by +41 meV when squeezed and by −40 meV when stretched, so dE/d ln V is −2.05 eV and dE/dP is 58.2 meV per GPa.", "The gap stays direct, so the least direct gap has nearly the same slope."]}, "run_times": {"this_property": ["r²SCAN+rVV10 relaxation in a fixed cell, 8 runs (16 atoms, 96 k-points): from 18 s (2 steps) to 35 s (4 steps) on 16 vCPUs (AMD EPYC), summing to 3.3 min.", "r²SCAN+rVV10 single point with band energies, 3 runs (16 atoms, 24 k-points, bands at 30 k-points): 10 to 11 s each on 16 vCPUs (AMD EPYC), summing to 31 s.", "Together these used 61 vCPU-minutes."]}}